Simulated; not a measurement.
{"formula": "SrBiTeO6", "space_group": "P-31c", "property": "magnetic moments under pressure", "method": {"name": "r²SCAN, from cells of slightly less and more volume with the shape and atoms relaxed, at 0 K", "program": "dft", "known_error": "In our tests of r²SCAN on three strongly magnetic metals, the net moment's fall with pressure was within 12% of the measured one in two of them, but three times too small in YFe₂, and in 29 crystals whose d ln m/d ln V was 1 or more, another meta-GGA found no magnetic order in half, and typically differed by a factor of two in the rest."}, "notes": ["The values leave out spin–orbit coupling.", "The remaining notes are on the crystal's structure and ground state.", "Without a U, r²SCAN can turn an insulating oxide or halide with moments into a metal.", "r²SCAN can give a metal moments that are too large, or that the real one lacks, and can choose the wrong order.", "By the formula's charges, its Bi or Te has a partly filled s shell, so in the real crystal those ions may split into two valences, and have no moments. In our tests the lowest forms of BaBiO₃, SrBiO₃ and BiO₂ had two Bi sites and no moments."], "caution": "The crystal's structure or ground state is in some doubt; see the notes after the results.", "values": {"log_moment_slope_with_log_volume": -0.02, "hydrostatic_bulk_modulus_GPa": 72.2}, "structure": {"cell": {"a": 5.583, "c": 10.432}, "sites": [["Sr", "2b", 0, 0, 0], ["Bi", "2c", "1/3", "2/3", 0.25], ["Te", "2d", "2/3", "1/3", 0.25], ["O", "12i", 0.0405, 0.3911, 0.6432]], "relaxed_in": "r²SCAN", "starting_structure": "a calculated one from the Alexandria database"}, "ground_state": {"method": "r²SCAN", "program": "dft", "energy_above_hull_meV_per_atom": 68, "magnetic_order": "ferromagnetic", "kind_of_order_is_decided_in_this_method": false}, "notes_on_the_results": {"notes": ["With 2% less and more volume (steps of 0.02 in ln V), and the shape and atoms relaxed, in the same magnetic order, the pressure changes by +1.51 and −1.37 GPa, which is a bulk modulus of 72.2 GPa. Each 1% of volume changes a by 0.12% and c by 0.76%.", "The integral of the spin density's size, which is 0.11 μB per atom, changes by +0.04% when squeezed and by −0.06% when stretched, so d ln m/d ln V is −0.02. The net moment changes by +0.002 and −0.002 μB per formula unit.", "The remaining notes are on the crystal's structure and ground state.", "The magnetic order is undecided, since a rougher run with opposed spins, which are slight within the atomic spheres, ended near or below parallel spins and wasn't followed up."]}, "run_times": {"this_property": ["r²SCAN relaxation in a fixed cell, 5 runs (18 atoms, 405 k-points, spin-polarised): from 21 s (2 steps) to 45 s (4 steps) on 16 vCPUs, summing to 2.5 min."]}}